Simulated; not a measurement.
{"formula": "Rb3Mn2Cl7", "space_group": "I4/mmm", "property": "vacancy", "of": {"defect": "Rb vacancy", "site": ["Rb", "4e", 0, 0, 0.1815], "charge": 0}, "method": {"name": "r²SCAN+U+rVV10 (U = 1.7 eV on Mn) supercell, relaxed in a fixed cell", "program": "dft", "known_error": ""}, "notes": ["It is in an antiferromagnetic supercell of 72 atoms that repeats every 10.1 Å.", "In the compound the chemical potential of Rb is at most its element's, and wherever it is lower, the vacancy costs less by as much.", "Only the neutral defect was calculated, though in a crystal with a gap a charged one may cost less.", "An element's sites are numbered in the order in which the structure lists them.", "The remaining notes are on the crystal's structure and ground state.", "In our tests on five chlorides and bromides, the gap in r²SCAN with a U was up to 1.5 eV too narrow.", "r²SCAN+U+rVV10 can choose the wrong magnetic order, or give one to a crystal that really has none."], "caution": "The crystal's structure or ground state is in some doubt; see the notes after the results.", "structure": {"cell": {"a": 5.03, "c": 26.048}, "sites": [["Rb", "2a", 0, 0, 0], ["Rb", "4e", 0, 0, 0.1815], ["Mn", "4e", 0, 0, 0.4015], ["Cl", "2b", 0, 0, 0.5], ["Cl", "4e", 0, 0, 0.3057], ["Cl", "8g", 0, 0.5, 0.0947]], "relaxed_in": "r²SCAN+U+rVV10 (U = 1.7 eV on Mn)", "starting_structure": "a calculated one from the Materials Project"}, "values": {"formation_energy_with_its_atom_put_in_its_element_eV": 5.13, "element_as": "bcc Rb (space group Im-3m)", "change_of_net_moment_muB": 1.0}, "ground_state": {"method": "r²SCAN+U+rVV10", "program": "dft", "energy_above_hull_meV_per_atom": 0, "magnetic_order": "antiferromagnetic"}, "notes_on_the_results": {"notes": ["Of the sites that DFT relaxed, the cheapest is Rb2.", "Relaxing moves the nearest atoms: 9 Cl by up to 0.27 Å outwards.", "The crystal's gap in r²SCAN+U+rVV10 is 4.72 eV, and the vacancy leaves 1.0 empty states in it, about 0.4 eV above the valence band, and 4.0 empty states in it, about 3.3 eV above the valence band, and 1.0 empty states in it, about 3.8 eV above the valence band.", "If Rb's charge in the crystal is +1, as was assumed, its vacancy leaves one hole. A U can hold it on single atoms, so relaxations were started with it on chosen atoms, and with none chosen. In the lowest, it goes partly to 1 Mn at 5.7 Å from the empty site. The moment within that atom's sphere is 3.7 μB, against 4.4 in the crystal. Of the three starts, two ended in that state. The start on 1 Mn at 4.2 Å ended with it partly on 1 Mn at 4.2 Å, 0.11 eV higher. No start put a hole on an anion. Other placements may be lower.", "A learned potential (PET-OMat) gave DFT its first guesses, and found no other low minimum by pushing the atoms around this vacancy. Also relaxed: Rb1, 0.44 eV higher (its largest move is Cl's 0.28 Å).", "The remaining notes are on the crystal's structure and ground state.", "Learned potentials relaxed some other structures of this formula and put them higher, and DFT didn't calculate them, so one may still be lower."]}, "run_times": {"this_property": ["The learned potential PET-OMat, relaxations of a supercell with a vacancy (71 atoms, 2 defect positions): 79 s on 16 vCPUs (AMD EPYC).", "r²SCAN+U+rVV10 relaxation in a fixed cell, 7 runs (4 k-points, spin-polarised): from 97 s (71 atoms, 4 steps) to 9.5 min (71 atoms, 11 steps) on 16 vCPUs, summing to 26 min.", "r²SCAN+U+rVV10 single point (24 atoms, 12 k-points, spin-polarised): 15 s on 4 vCPUs (AMD EPYC).", "r²SCAN+U+rVV10 single point, 2 runs (spin-polarised): 8 s (24 atoms, 36 k-points) and 1.9 min (71 atoms, 12 k-points) on 16 vCPUs.", "Together these used 7.8 vCPU-hours.", "Its runs, timed or not, include those on the perfect crystal, but not any shared ones behind its element's energy."]}}